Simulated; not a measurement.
{"formula": "NiGeS", "space_group": "Pca2_1", "property": "electronic permittivity and Born charges", "method": {"name": "HSE06 perturbation theory, with the ions held, on the structure from r²SCAN", "program": "dft", "known_error": "In our tests of HSE06 on 19 crystals without moments, the electronic permittivity was typically 2% from the measured one, and at worst 35% too low."}, "notes": ["The structure's stability wasn't tested in HSE06."], "caution": "Some of these results are doubtful; see the notes after them.", "values": {"electronic_permittivity": null, "refractive_index": null, "principal_refractive_indices": null, "birefringence": null, "reflectance_below_the_gap": null, "electronic_polarisability_Å3_per_formula_unit": null, "electronic_permittivity_tensor": null, "born_charges_e": null}, "structure": {"cell": {"a": 5.618, "b": 5.65, "c": 5.594}, "sites": [["Ni", "4a", 0.0058, 0.2372, 0], ["Ge", "4a", 0.1181, 0.628, 0.1143], ["S", "4a", 0.12, 0.1309, 0.3779]], "relaxed_in": "r²SCAN", "starting_structure": "a calculated one, made by putting other elements into a structure from the Materials Project or the Crystallography Open Database and relaxing it with the learned potential PET-OMat"}, "ground_state": {"method": "r²SCAN", "program": "dft", "energy_above_hull_meV_per_atom": 11, "magnetic_order": "none"}, "notes_on_the_results": {"notes": ["The numbers that follow are only as calculated, and are too unsure to count as results. The response to a field didn't converge with the k-points of our usual mesh, and no finer one was run.", "Electronic permittivity ε∞, with the ions held: 20.49 along a, 18.60 along b and 21.09 along c, with a mean of 20.06. Well below the gap and above the vibrations, the mean gives a refractive index of 4.479, and the birefringence is 0.279.", "Born charges in e, as means over directions: Ni −2.08 (principal values −2.91, −1.78 and −1.57), Ge +3.61 (principal values +3.22, +3.36 and +4.26), S −1.53 (principal values −1.87, −1.65 and −1.06).", "Where the gap without exact exchange is narrow or closed, as it is here, HSE06's electronic permittivity can be far off.", "The remaining notes are on the crystal's structure and ground state.", "The crystal lies 11 meV per atom above another structure of this formula, one from our own calculations in space group Pmn2_1.", "In r²SCAN, a gap as narrow as this crystal's is often half the real one, or less."]}, "run_times": {"this_property": ["HSE06 single point (12 atoms, 54 k-points): 24 s on 16 vCPUs (AMD EPYC).", "HSE06 DFPT permittivity and Born charges with their ground state (12 atoms, 54 k-points): 19 min on 16 vCPUs (AMD EPYC).", "Together these used 5.1 vCPU-hours."]}}